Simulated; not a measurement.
{"formula": "YBS3", "space_group": "P2_1/c", "property": "phonon spectrum", "method": {"name": "harmonic phonons by finite displacements in r²SCAN", "program": "The DFT code for the forces and phonopy 4.13 for the interpolation, with our own scripts for the force constants and sums", "known_error": "In our tests of r²SCAN on insulators without moments, the highest optical frequency at Γ, without any longitudinal shift, was typically 1.3% from the measured one (91 crystals) and the entropy at 298 K 1.2% (62), with nine in ten within about 6 and 4%, but one soft polar mode was 30% too low."}, "notes": ["The force constants are from frozen waves at 8 distinct wavevectors, on a superlattice that is at least 12 Å across.", "The LO–TO splitting is from Born charges and ε∞ found by perturbation theory with r²SCAN.", "The optical frequencies at Γ are without the shift of the longitudinal modes.", "The sums over the modes are given whether or not the crystal survives to each temperature, and leave out anharmonicity and thermal expansion.", "An instability between the calculated wavevectors could be missed, as could a weak one to a uniform strain.", "The Debye temperature is that of a Debye spectrum with the same mean frequency, and can lie far from the usual one, which rests on the sound waves.", "The dispersion's lines are in the reciprocal axes of the conventional cell, and run from Γ up to the wave that doubles the primitive cell. A point with * is interpolated, which is least sure for the lowest branches, and can make a real mode imaginary. At ζ = 0 the longitudinal modes have their shift for that direction.", "Wavevectors q are in the reciprocal axes of the conventional cell.", "The remaining notes are on the crystal's structure and ground state.", "The gap in r²SCAN is typically 20 to 30% too narrow, by our tests."], "values": {"has_imaginary_modes": false, "highest_frequency_cm-1": 901, "optical_frequencies_at_gamma_cm-1": [84, 88, 99, 105, 108, 108, 116, 124, 130, 133, 139, 152, 158, 161, 163, 164, 168, 169, 175, 178, 182, 189, 194, 197, 198, 208, 209, 212, 220, 225, 230, 232, 244, 274, 284, 292, 295, 312, 314, 320, 331, 433, 438, 446, 448, 449, 458, 460, 461, 804, 808, 813, 821, 859, 872, 878, 879], "highest_longitudinal_frequency_at_gamma_cm-1": 901, "frequencies_at_zone_boundary_cm-1": {"q = (1/2, 1/2, 1/2)": [57, 57, 82, 82, 97, 97, 102, 102, 122, 122, 123, 123, 138, 138, 140, 140, 148, 148, 157, 157, 171, 171, 186, 186, 199, 199, 210, 210, 212, 212, 218, 218, 227, 227, 245, 245, 291, 291, 297, 297, 314, 314, 319, 319, 437, 437, 449, 449, 451, 451, 461, 461, 815, 815, 828, 828, 866, 866, 877, 877], "q = (0, 0, 1/2)": [59, 59, 64, 64, 91, 91, 104, 104, 111, 111, 117, 117, 138, 138, 145, 145, 166, 166, 167, 167, 174, 174, 185, 185, 187, 187, 211, 211, 215, 215, 217, 217, 223, 223, 242, 242, 285, 285, 292, 292, 316, 316, 325, 325, 437, 437, 446, 446, 455, 455, 461, 461, 808, 808, 817, 817, 862, 862, 893, 893], "q = (1/2, 0, 0)": [62, 73, 76, 81, 84, 89, 89, 101, 110, 112, 116, 137, 140, 143, 150, 154, 154, 154, 165, 167, 172, 178, 178, 185, 190, 191, 193, 197, 204, 207, 211, 222, 233, 237, 245, 245, 290, 292, 297, 300, 309, 319, 319, 321, 433, 438, 445, 449, 453, 456, 461, 463, 805, 818, 823, 826, 863, 871, 875, 877], "q = (1/2, 1/2, 0)": [66, 66, 72, 72, 91, 91, 99, 99, 109, 109, 130, 130, 143, 143, 151, 151, 160, 160, 164, 164, 167, 167, 173, 173, 198, 198, 204, 204, 211, 211, 220, 220, 226, 226, 249, 249, 291, 291, 298, 298, 312, 312, 319, 319, 436, 436, 447, 447, 452, 452, 461, 461, 811, 811, 829, 829, 866, 866, 879, 879], "q = (0, 1/2, 0)": [69, 69, 74, 74, 103, 103, 110, 110, 114, 114, 124, 124, 130, 130, 146, 146, 152, 152, 157, 157, 170, 170, 187, 187, 192, 192, 204, 204, 215, 215, 221, 221, 229, 229, 247, 247, 279, 279, 291, 291, 316, 316, 326, 326, 436, 436, 448, 448, 453, 453, 460, 460, 807, 807, 822, 822, 866, 866, 889, 889], "q = (1/2, 0, 1/2)": [73, 73, 74, 74, 87, 87, 103, 103, 110, 110, 129, 129, 138, 138, 147, 147, 156, 156, 161, 161, 172, 172, 179, 179, 190, 190, 201, 201, 206, 206, 226, 226, 229, 229, 243, 243, 292, 292, 299, 299, 315, 315, 320, 320, 436, 436, 445, 445, 455, 455, 463, 463, 813, 813, 830, 830, 865, 865, 874, 874], "q = (0, 1/2, 1/2)": [76, 76, 78, 78, 89, 89, 98, 98, 121, 121, 126, 126, 136, 136, 139, 139, 164, 164, 166, 166, 173, 173, 175, 175, 195, 195, 195, 195, 212, 212, 223, 223, 233, 233, 240, 240, 286, 286, 287, 287, 321, 321, 322, 322, 435, 435, 449, 449, 453, 453, 460, 460, 811, 811, 817, 817, 865, 865, 891, 891]}, "dispersion_cm-1": {"(ζ, 0, 0)": {"ζ = 0": [0, 0, 0, 84, 88, 99, 105, 108, 111, 115, 124, 130, 133, 141, 152, 158, 163, 164, 164, 168, 175, 178, 182, 187, 189, 197, 198, 208, 209, 212, 220, 221, 225, 230, 232, 244, 274, 284, 295, 305, 314, 314, 320, 331, 437, 438, 446, 448, 449, 458, 460, 461, 804, 813, 817, 821, 859, 872, 878, 889], "ζ = 1/4*": [33, 53, 70, 76, 87, 92, 99, 103, 108, 118, 124, 129, 138, 139, 149, 156, 157, 160, 165, 167, 173, 175, 180, 187, 190, 193, 195, 200, 207, 209, 215, 223, 228, 238, 240, 243, 280, 290, 297, 302, 310, 316, 320, 325, 435, 438, 445, 447, 454, 456, 461, 462, 804, 815, 821, 824, 860, 871, 878, 884], "ζ = 1/2": [62, 73, 76, 81, 84, 89, 89, 101, 110, 112, 116, 137, 140, 143, 150, 154, 154, 154, 165, 167, 172, 178, 178, 185, 190, 191, 193, 197, 204, 207, 211, 222, 233, 237, 245, 245, 290, 292, 297, 300, 309, 319, 319, 321, 433, 438, 445, 449, 453, 456, 461, 463, 805, 818, 823, 826, 863, 871, 875, 877]}, "(0, ζ, 0)": {"ζ = 0": [0, 0, 0, 84, 88, 99, 105, 108, 108, 115, 124, 130, 133, 139, 158, 161, 163, 164, 168, 169, 175, 178, 180, 182, 189, 194, 197, 204, 208, 209, 220, 225, 227, 232, 239, 244, 279, 284, 292, 295, 312, 315, 320, 331, 433, 445, 446, 448, 449, 458, 460, 461, 804, 808, 813, 829, 859, 872, 879, 895], "ζ = 1/4*": [37, 41, 62, 88, 91, 94, 104, 109, 112, 119, 120, 130, 130, 137, 156, 156, 159, 159, 162, 163, 166, 175, 184, 185, 193, 193, 202, 202, 210, 212, 219, 223, 229, 231, 243, 246, 278, 282, 291, 292, 314, 318, 320, 330, 433, 441, 448, 449, 450, 457, 459, 461, 805, 808, 816, 827, 861, 870, 883, 893], "ζ = 1/2": [69, 69, 74, 74, 103, 103, 110, 110, 114, 114, 124, 124, 130, 130, 146, 146, 152, 152, 157, 157, 170, 170, 187, 187, 192, 192, 204, 204, 215, 215, 221, 221, 229, 229, 247, 247, 279, 279, 291, 291, 316, 316, 326, 326, 436, 436, 448, 448, 453, 453, 460, 460, 807, 807, 822, 822, 866, 866, 889, 889]}, "(0, 0, ζ)": {"ζ = 0": [0, 0, 0, 84, 88, 99, 105, 108, 109, 115, 124, 130, 133, 142, 152, 158, 163, 164, 167, 168, 175, 178, 182, 187, 189, 197, 198, 207, 209, 212, 219, 220, 225, 230, 232, 247, 274, 284, 292, 295, 314, 319, 320, 331, 435, 438, 446, 448, 449, 458, 460, 461, 804, 812, 813, 821, 859, 872, 878, 901], "ζ = 1/4*": [32, 33, 51, 77, 84, 99, 103, 107, 111, 115, 119, 127, 132, 141, 148, 154, 160, 163, 168, 171, 174, 175, 184, 186, 187, 189, 207, 210, 211, 214, 218, 219, 224, 225, 237, 245, 278, 287, 290, 295, 314, 318, 321, 330, 436, 438, 446, 447, 452, 457, 460, 461, 805, 811, 814, 820, 860, 867, 884, 899], "ζ = 1/2": [59, 59, 64, 64, 91, 91, 104, 104, 111, 111, 117, 117, 138, 138, 145, 145, 166, 166, 167, 167, 174, 174, 185, 185, 187, 187, 211, 211, 215, 215, 217, 217, 223, 223, 242, 242, 285, 285, 292, 292, 316, 316, 325, 325, 437, 437, 446, 446, 455, 455, 461, 461, 808, 808, 817, 817, 862, 862, 893, 893]}}, "density_of_states": {"bin_width_cm-1": 50, "percent_of_modes": [1, 10, 15, 18, 16, 6, 7, 0, 7, 7, 0, 0, 0, 0, 0, 0, 7, 7]}, "mean_frequency_cm-1": 308, "mean_frequency_by_element_cm-1": {"Y": 132, "B": 630, "S": 259}, "debye_temperature_of_the_mean_frequency_K": 590, "widest_gap_cm-1": 340, "branch_groups": [{"branches": 36, "range_cm-1": [0, 249], "kinetic_energy_percent": {"S": 63, "Y": 33}}, {"branches": 8, "range_cm-1": [274, 331], "kinetic_energy_percent": {"S": 94}}, {"branches": 8, "range_cm-1": [433, 463], "kinetic_energy_percent": {"S": 57, "B": 43}}, {"branches": 4, "range_cm-1": [803, 838], "kinetic_energy_percent": {"B": 84, "S": 16}}, {"branches": 4, "range_cm-1": [859, 901], "kinetic_energy_percent": {"B": 84, "S": 16}}], "zero_point_energy_meV_per_atom": 57.2, "vibrational_free_energy_meV_per_atom": {"50 K": 57, "100 K": 55, "200 K": 42, "298 K": 21, "600 K": -83, "1000 K": -275}, "vibrational_entropy_J_per_K_mol_atoms": {"50 K": 1.9, "100 K": 7.1, "200 K": 17.0, "298 K": 24.6, "600 K": 39.9, "1000 K": 52.2}, "isochoric_heat_capacity_J_per_K_mol_atoms": {"50 K": 4.4, "100 K": 10.9, "200 K": 17.4, "298 K": 20.2, "600 K": 23.4, "1000 K": 24.3}, "isochoric_specific_heat_at_298_K_J_per_g_K": 0.516, "mean_on_site_force_constant_N_per_m": {"Y": 109, "B": 295, "S": 171}, "rms_displacement_along_one_axis_at_298_K_Å": {"Y": 0.093, "B": 0.093, "S": 0.096}, "rms_displacement_along_one_axis_at_0_K_Å": {"Y": 0.042, "B": 0.06, "S": 0.052}, "rms_displacement_by_axis_at_298_K_Å": {"Y": {"a": 0.098, "b": 0.09, "c": 0.092}, "B": {"a": 0.095, "b": 0.092, "c": 0.094}, "S": {"a": 0.098, "b": 0.096, "c": 0.095}}}, "structure": {"cell": {"a": 6.262, "b": 7.133, "c": 10.463, "beta": 124.07}, "sites": [["Y", "4e", 0.2028, 0.1282, 0.2474], ["B", "4e", 0.1972, 0.6521, 0.0936], ["S", "4e", 0.0617, 0.1973, 0.9321], ["S", "4e", 0.2756, 0.6855, 0.9523], ["S", "4e", 0.3843, 0.0041, 0.7551]], "relaxed_in": "r²SCAN", "starting_structure": "a calculated one from the Alexandria database"}, "ground_state": {"method": "r²SCAN", "program": "dft", "energy_above_hull_meV_per_atom": 28, "magnetic_order": "none"}, "notes_on_the_results": {"notes": ["The zone's boundary is listed only where a wave doubles the cell. The softest mode there has 66% of its kinetic energy on Y and 33% on S. Y moves furthest."]}, "run_times": {"this_property": ["r²SCAN single point, 139 runs: from 11 s (20 atoms, 96 k-points) to 45 s (40 atoms, 48 k-points) on 16 vCPUs (AMD EPYC), summing to 65 min.", "r²SCAN DFPT permittivity and Born charges with their ground state (20 atoms, 36 k-points, further k-points of its own for the field's response): 17 s on 16 vCPUs (AMD EPYC).", "phonopy, phonon spectrum and thermal properties from given force constants (20 atoms): 5 s on 4 vCPUs (AMD EPYC).", "phonopy, phonon density of states from given force constants (20 atoms): 3 s on 4 vCPUs (AMD EPYC).", "phonopy, phonon dispersion from given force constants (20 atoms): 1 s on 4 vCPUs (AMD EPYC).", "Together these used 17 vCPU-hours."]}}